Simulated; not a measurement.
{"formula": "WMo3Se4S4", "space_group": "P-6m2", "property": "relaxed structure and formation energy", "method": {"name": "r²SCAN+rVV10", "program": "dft", "known_error": "On layered crystals in our tests, it missed measured formation enthalpies by 0.08 eV per atom and volumes by 1.9% on average. Its competing phases and elements may have used any of our builds. Put on one zero, their energies agreed within 0.13 meV per atom in nine of ten, but about one magnetic run in fifty ended in another state."}, "notes": ["A learned potential took the relaxation's first steps, and DFT finished it. No distortion of lower symmetry was looked for, except any that an order of spins or orbitals brings, so the crystal may be unstable against one.", "The values with spin–orbit coupling rest on a further run, with no atom moved. All the others leave it out.", "The hull is built from a list of measured and predicted phases of these elements, in the same method. Most of those were relaxed by a learned potential and then loosely by DFT, which in a few left the potential's cell as it was.", "In our tests the cohesive energies of 22 transition metals missed by 0.4 eV per atom on average, and a compound carries its elements' errors in proportion.", "A label such as Mo1 counts that element's sites, in the structure's order.", "The formation energy is relative to bcc W, bcc Mo, trigonal Se and orthorhombic S₈.", "With spin–orbit coupling a gap in r²SCAN+rVV10 is usually too narrow, so it needn't be nearer the real one than the gap without."], "caution": "Some of these results are doubtful; see the notes after them.", "values": {"formation_energy_eV_per_atom": -0.826, "energy_above_hull_meV_per_atom": 29, "cohesive_energy_eV_per_atom": 4.95, "band_gap_eV": 0.61, "gap_is_direct": false, "least_direct_gap_eV": 0.67, "density_g_per_cm3": 6.56, "volume_Å3_per_atom": 19.31, "magnetic_order": "none", "formation_energy_with_spin_orbit_eV_per_atom": -0.819, "band_gap_with_spin_orbit_eV": 0.44, "least_direct_gap_with_spin_orbit_eV": 0.44, "dimensions_of_bonding": 2, "is_polar": false, "nearest_neighbours_Å": {"Mo–S": 2.42, "Mo–Se": 2.51, "W–Se": 2.52}, "neighbours": {"W": "6 Se at 2.52 Å and 6 W at 3.24 Å [WSe₆ trigonal prism]", "Mo1": "6 Se at 2.51 Å and 6 Mo at 3.24 Å [MoSe₆ trigonal prism]", "Mo2": "6 S at 2.42 Å and 6 Mo at 3.24 Å [MoS₆ trigonal prism]", "Se1": "3 W at 2.52 Å", "Se2": "3 Mo at 2.51 Å", "S1 and S2": "3 Mo at 2.42 Å"}, "lowest_mixture_of_other_formulas": [{"formula": "Mo3Se4S2", "space_group": "Cmcm", "share_of_atoms": 0.75, "formation_energy_eV_per_atom": -0.834, "structure_is_from": "our own calculations"}, {"formula": "WS2", "space_group": "P6_3/mmc", "share_of_atoms": 0.25, "formation_energy_eV_per_atom": -0.916, "structure_is_from": "the Materials Project"}], "energy_above_that_mixture_meV_per_atom": 29}, "structure": {"cell": {"a": 3.236, "c": 25.546}, "sites": [["W", "1a", 0, 0, 0], ["Mo", "1b", 0, 0, 0.5], ["Mo", "2h", "1/3", "2/3", 0.2501], ["Se", "2h", "1/3", "2/3", 0.0661], ["Se", "2h", "1/3", "2/3", 0.4342], ["S", "2g", 0, 0, 0.19], ["S", "2g", 0, 0, 0.3103]], "relaxed_in": "r²SCAN+rVV10", "before_relaxation": {"source": "a calculated one from the Alexandria database", "space_group": "P3m1", "cell": {"a": 3.256, "c": 28.747}, "sites": [["W", "1a", 0, 0, 0], ["Mo", "1a", 0, 0, 0.498], ["Mo", "1b", "1/3", "2/3", 0.2496], ["Mo", "1b", "1/3", "2/3", 0.7479], ["Se", "1b", "1/3", "2/3", 0.0594], ["Se", "1b", "1/3", "2/3", 0.439], ["Se", "1b", "1/3", "2/3", 0.5571], ["Se", "1b", "1/3", "2/3", 0.9406], ["S", "1a", 0, 0, 0.1959], ["S", "1a", 0, 0, 0.3034], ["S", "1a", 0, 0, 0.6942], ["S", "1a", 0, 0, 0.8016]]}}, "notes_on_the_results": {"notes": ["With a gap as narrow as this crystal's, r²SCAN+rVV10 can put the wrong valley lowest, as it does in Ge.", "The crystal's relaxation began in space group P3m1 with 12 atoms in the primitive cell, and ended within 0.03 Å of the higher symmetry of space group P-6m2.", "Through its 6 Se, W shares edges with 6 W. Through its 6 Se, Mo1 shares edges with 6 Mo. Through its 6 S, Mo2 shares edges with 6 Mo.", "The strongest bonds, judged by their lengths, form layers, and the shortest contact between those is Se–S at 3.68 Å.", "Another structure of this formula, one from the Materials Project in space group P3m1, lies 15 meV per atom below the crystal. That structure has a formation energy of −0.841 eV per atom and 19.3 Å³ per atom, and is listed with 12 atoms in its primitive cell. On its own mesh of k-points, that structure's gap is 0.6 eV in r²SCAN+rVV10 (a full calculation, which looks between those k-points, may find it up to 1 eV narrower, or closed).", "No moments survive from a start with parallel spins.", "The band gap is indirect, from Γ to K. The least direct gap lies at K.", "At its size, the gap in r²SCAN+rVV10 is typically 20 to 40% too narrow, by our tests, and can be under half the real one."]}, "run_times": {"relaxation_and_ground_state": ["The learned potential PET-MAD, first guess at the structure, which DFT may not use (12 atoms): 14 s on 4 vCPUs (AMD EPYC).", "r²SCAN+rVV10 single point, 3 runs (12 atoms): from 9 s (64 k-points) to 26 s (288 k-points) on 4 vCPUs (AMD EPYC), summing to 54 s.", "r²SCAN+rVV10 relaxation (12 atoms, 49 k-points, 7 steps): 24 s on 4 vCPUs (AMD EPYC).", "r²SCAN+rVV10 relaxation, 2 runs (12 atoms): 9 s (288 k-points, 2 steps) and 12 s (162 k-points, 5 steps) on 16 vCPUs (AMD EPYC).", "r²SCAN+rVV10 single point with band energies (12 atoms, 200 k-points, bands at 91 k-points): 17 s on 16 vCPUs (AMD EPYC).", "r²SCAN+rVV10 single point with band energies (12 atoms, 200 k-points, bands at 13 k-points): 30 s on 4 vCPUs (AMD EPYC).", "r²SCAN+rVV10+SOC single point with band energies, 2 runs (12 atoms, 64 k-points): 12 s (with a search for the band edges over many further k-points) and 13 s (bands at 9 k-points) on 16 vCPUs (AMD EPYC).", "Together these used 25 vCPU-minutes."]}}